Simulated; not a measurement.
{"formula": "Mn3Si", "space_group": "I4/mmm", "property": "plasma frequency and Fermi velocity", "method": {"name": "r²SCAN", "program": "The DFT code and BoltzTraP2 26.3.1", "known_error": "In our tests on 28 metals, its plasma frequencies missed the measured ones by 13% in the median and were mostly too high, most of all in the magnets Fe and FeSn, at 1.7 and 2.6 times the measured."}, "notes": ["BoltzTraP2 interpolated the bands from 380 irreducible k-points. The sums over the Fermi surface are at 300 K, without spin–orbit coupling. The plasma frequency is Drude's, unscreened. All electrons are taken to have one mean free path λ, which isn't calculated. Correlations that make electrons heavier are left out.", "These are the figures of the magnetic order that is given, and can change much with that order.", "The remaining notes are on the crystal's structure and ground state.", "r²SCAN can give a metal moments that are too large, or that the real one lacks, and can choose the wrong order.", "r²SCAN's large moments on Mn made several metals' volumes over 5% too large in our tests."], "caution": "The crystal's structure or ground state is in some doubt; see the notes after the results.", "structure": {"cell": {"a": 3.692, "c": 7.059}, "sites": [["Mn", "2a", 0, 0, 0], ["Mn", "4d", 0, 0.5, 0.25], ["Si", "2b", 0, 0, 0.5]], "relaxed_in": "r²SCAN", "starting_structure": "a calculated one from the Alexandria database"}, "values": {"plasma_frequency_eV": 3.78, "rms_fermi_velocity_1e5_m_per_s": 4.1, "resistivity_times_mean_free_path_1e-16_ohm_m2": 14.7, "lowest_plasma_frequency_eV": 3.12, "highest_plasma_frequency_eV": 4.07, "resistivity_times_mean_free_path_along_best_axis_1e-16_ohm_m2": 12.2, "resistivity_times_mean_free_path_along_worst_axis_1e-16_ohm_m2": 24.3, "spin_polarisation_of_current_percent": -62}, "ground_state": {"method": "r²SCAN", "program": "dft", "energy_above_hull_meV_per_atom": 0, "magnetic_order": "ferrimagnetic"}, "notes_on_the_results": {"notes": ["The plasma frequency is 4.07 eV in the ab plane and 3.12 along c, with a root mean square of 3.78.", "The resistivity times λ is 12.2 × 10⁻¹⁶ Ω m² in the ab plane and 24.3 along c, with a harmonic mean of 14.7.", "The mean plasma frequency is 1.66 eV for the majority spin and 3.40 eV for the minority spin, which add in squares. In these sums the two spins have 0.04 and 0.35 states per eV and atom, with root-mean-square velocities of 5.31 and 3.92 × 10⁵ m/s. With one relaxation time, the current's spin polarisation is 62%, in favour of the minority spin.", "The remaining notes are on the crystal's structure and ground state.", "The crystal's relaxation moved far from the starting structure.", "The crystal's relaxation began in space group Immm with 4 atoms in the primitive cell, and ended within 0.03 Å of the higher symmetry of space group I4/mmm."]}, "run_times": {"this_property": ["r²SCAN single point with band energies, 3 runs (4 atoms, 4,500 k-points, spin-polarised): from 7 s (bands at 153 k-points) to 10 s (bands at 380 k-points) on 16 vCPUs (AMD EPYC), summing to 26 s.", "BoltzTraP2, band interpolation and Boltzmann transport, 2 runs (4 atoms): 11 s (6 bands, 153 irreducible k-points) and 12 s (8 bands, 380 irreducible k-points) on 4 vCPUs (AMD EPYC).", "Together these used 8.5 vCPU-minutes."]}}